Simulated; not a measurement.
{"formula": "Sc2MgNb", "space_group": "P4/mmm", "property": "orbital make-up of the electronic states", "method": {"name": "r²SCAN, with Löwdin's projections of the states", "program": "our DFT code", "known_error": "In our tests on 61 crystals, our DFT code and VASP agreed within 0.05 eV on a centre and 1 point on a share nine times in ten, but another choice of orbitals often changes a share by 10 to 60% of itself, and typically moves a centre by 0.1 eV, or by 0.3 for an early metal's d and 0.7 for a metal's p."}, "notes": ["Our DFT code projects the states on free atoms' orbitals, made orthogonal by Löwdin's method, and our own script averages over energy, so counts and shares are approximate.", "A shell's centre is the mean energy of the middle 80% of its filled states, over all its element's atoms, and its marks are the means around their 10% and 90% points. Its count includes its share of the bonds, so a formally empty shell has one too.", "Energies are from the Fermi level, and states are counted down to −17 eV. A shell may have gaps between its marks, so its centre is a mean and needn't be a level. Weight in a distant band can pull a mark far out, and the centre too.", "Densities of states are of both spins, and are converged to about 5%, except beside narrow peaks and in dips. Those at the Fermi level are averaged over about 0.1 eV, so beside a steep edge they take in its tail.", "The rest of the states lies in shells that aren't named, such as most elements' outer s, or in no orbital, as between the atoms. Most metals' empty p shells aren't projected on, so their neighbours' counts and shares take in part of that weight.", "The d shell of Sc is wide enough to take in part of the neighbours' states, so its weight in the filled states and at the Fermi level can be too high."], "values": {"filled_shells": {"Sc 3d": {"electrons_per_atom": 1.9, "centre_eV": -1.18, "lower_mark_eV": -2.5, "upper_mark_eV": -0.2}, "Nb 4d": {"electrons_per_atom": 4.4, "centre_eV": -1.46, "lower_mark_eV": -2.6, "upper_mark_eV": -0.3}}, "states_at_the_fermi_level_per_eV_per_atom": 1.08, "mean_states_per_eV_per_atom_in_ranges_from_the_fermi_level": {"−1.5 to 0 eV": 0.97, "−0.3 to 0 eV": 1.03, "0 to 0.3 eV": 1.06, "0 to 1.5 eV": 1.15}, "shares_at_the_fermi_level_percent": {"Sc 3d": 53, "Nb 4d": 25, "the rest": 22}, "states_at_the_fermi_level_per_eV_per_atom_of_its_element": {"Sc 3d": 1.15, "Nb 4d": 1.1}}, "structure": {"cell": {"a": 3.037, "c": 9.547}, "sites": [["Sc", "2g", 0, 0, 0.2701], ["Mg", "1c", 0.5, 0.5, 0], ["Nb", "1d", 0.5, 0.5, 0.5]], "relaxed_in": "r²SCAN", "starting_structure": "a calculated one from the Alexandria database"}, "ground_state": {"method": "r²SCAN", "program": "our DFT code", "energy_above_hull_meV_per_atom": 78, "magnetic_order": "none"}, "notes_on_the_results": {"notes": ["Within 1.5 eV of the Fermi level the density of states, per eV and atom and averaged over about 0.1 eV, is highest (2.08) at +1.15 eV. Within 1.5 eV of the Fermi level it is lowest (0.60) at +0.50 eV."]}, "run_times": {"this_property": ["Our DFT code, r²SCAN single point with density of states (4 atoms, 576 k-points, 3,388-point k-mesh for the density of states): 23 s on 4 vCPUs (Intel Xeon)."]}}